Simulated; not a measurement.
{"formula": "La2Zn3Ge4", "space_group": "Cmce", "property": "optical response and colour of a metal", "method": {"name": "r²SCAN", "program": "dft", "known_error": "In our tests on 21 metals, its reflectance near 633 nm missed the measured one by 4 percentage points in the median, but by 19 to 28 in copper, TiN and AuAl₂, and in an earlier test by 38 in VN."}, "notes": ["The spectrum is that of independent particles, without local fields or spin–orbit coupling. The free electrons' damping isn't calculated, but taken as 0.1 eV. The transitions between bands are smeared by 0.1 eV, and their lifetimes, which would smooth peaks and dips, are left out.", "A reflectance is a flat surface's at normal incidence, and the colour is that of its mirror reflection in daylight. They and ε are means over polarisations. The film is free-standing and has that mean ε, and the sunlight is AM1.5G. The sphere is far smaller than the wavelength, and a value for a range is a mean over photon energy.", "r²SCAN misplaces the f levels of La, so the transitions from or to them are unreliable.", "The lowest plasmon is taken as the first energy at which ε₁ rises through zero with an ε₂ under 2, or under 5 if that zero is sharp. The strongest peak of energy loss can lie far higher. Over 8 eV ε₁ often grazes zero, so the plasmon can be many eV wide, and another zero could have counted. Its energy hasn't been tested against measurement."], "structure": {"cell": {"a": 5.909, "b": 15.587, "c": 7.966}, "sites": [["La", "8f", 0, 0.1167, 0.4182], ["Zn", "4a", 0, 0, 0], ["Zn", "8e", 0.25, 0.2883, 0.25], ["Ge", "8e", 0.25, 0.4502, 0.25], ["Ge", "8f", 0, 0.1912, 0.0534]], "relaxed_in": "r²SCAN", "starting_structure": "a calculated one from the Alexandria database"}, "values": {"unscreened_plasma_energy_of_free_electrons_eV": 3.91, "least_unscreened_plasma_energy_over_polarisations_eV": 2.51, "polarisation_of_plasmon_and_onset": "along a", "lowest_plasmon_eV": 14.23, "interband_onset_eV": null, "reflectance_percent": {"450 nm": 59, "550 nm": 57, "633 nm": 59, "650 nm": 60}, "permittivity_at_633_nm": {"ε1": -1.0, "ε2": 25}, "interband_ε2": {"0.5 eV": 78, "0.75 eV": 38, "1 eV": 28, "1.25 eV": 30, "1.5 eV": 30, "2 eV": 25, "3 eV": 17, "5 eV": 8.2}, "plasmonic_quality_−ε1/ε2_at_633_nm": 0.04, "colour_CIELAB": {"L*": 81, "a*": 1, "b*": -1, "C*": 1}, "sunlight_absorbed_by_an_opaque_piece_percent": 39, "daylight_through_a_10_nm_film_percent": 18, "width_of_hyperbolic_range_eV": 0.0, "absorption_of_a_small_sphere_in_water_um2_per_um3": {"400 to 700 nm": 12, "700 to 1350 nm": 3.9}, "mean_interband_ε2_from_800_to_2500_nm": 36}, "ground_state": {"method": "r²SCAN", "program": "dft", "energy_above_hull_meV_per_atom": 90, "magnetic_order": "none"}, "notes_on_the_results": {"notes": ["The free electrons' plasma energy is 3.91 eV (5.3 along a, 2.5 along b and 3.4 along c). The plasmon is given for light polarised along a, where the crystal conducts best. With the transitions between bands, the lowest plasmon lies at 14.23 eV, where that polarisation's ε₁ rises through zero and ε₂, with the free electrons' part, is 0.36.", "For light polarised along a, the ε₂ of the transitions between bands is already over 1 at 0.3 eV, the lowest energy that is looked at, so no onset is given. A clear window, in which it stays under 1 just above the plasmon, is looked for only where the plasmon lies under 5 eV.", "At 633 nm, by axis, ε is −7.0 + 18i along a, 3.4 + 30i along b and 0.43 + 27i along c. Depending on the polarisation, it reflects 61% along a, 59% along b and 58% along c, a contrast of 2 points by the unrounded values.", "The absorption of a small sphere of it in water has no strong, clear peak between 0.5 and 5 eV, but rises to 63 μm² per μm³ by 5 eV. The sphere's plasmon needs ε₁ near −3.5 and a small ε₂.", "From 0.67 eV to 2.60 eV, ε₁ is negative for one polarisation and positive for another. But to count as hyperbolic it has to be larger in size than ε₂ in both, and no such range is 0.05 eV wide. Within that stretch it comes nearest at 1.11 eV, where ε is −21 + 31i along a, 16 + 23i along b and 8.5 + 34i along c."]}, "run_times": {"this_property": ["r²SCAN single point with independent-particle optics (18 atoms, 160 k-points, 80-point k-mesh for the optics, 269 bands, k·p interpolation between the k-points): 40 s on 16 vCPUs (AMD EPYC)."]}}